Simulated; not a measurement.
{"reaction": "[Bi(H₂O)₈]³⁺ + Cl⁻ ⇌ [BiCl(H₂O)₇]²⁺ + H₂O", "what": "Binding of Cl⁻, to give Bi(III) with 1 × chloride, at a net charge of +2", "ligand": {"name": "chloride", "as_a_neutral_molecule": "HCl", "SMILES_without_its_movable_protons,_and_with_its_donors_numbered": "[Cl-:1]"}, "about": "An equilibrium in water at 25 °C and infinite dilution, of the sort that decides what wet etches, cleans and polishes dissolve and keep in solution. A complex here has one central atom, and is given in its lowest form found, with whatever number of bound waters that has. Ions and ligands are crossed to fill series, so many of these species would really precipitate, polymerise or react further, or form too slowly to be seen, and none of that is considered.", "series": ["Binding of Cl⁻, to give M(III) with 1 × chloride, at a net charge of +2", "Binding of L, with a charge of −1, to give Bi(III) with 1 × L, at a net charge of +2", "Binding of Cl⁻, to give Bi(III) with n × chloride, at a net charge of +3 − n"], "method": {"solvent": "There are two models of the water, both inside a continuum. The fuller one gives each solute 12 explicit outer waters, beyond any that are bound to its centre. The other has no outer waters. The continuum has no hydrogen bonds, and hydrates small or highly charged ions too weakly, so without outer waters a reaction that neutralises charge is often too favourable by many powers of ten.", "structures": "The learned potential OrbMol-v2, with a cheap continuum and corrections from DFT, searched the number of bound waters, the donors, the protons' places, the shape and the conformation. The lowest forms were then relaxed in B3LYP-D4 by PySCF, in C-PCM water with SMD's radii, with def2-SVP on H to F, def2-TZVP on heavier atoms (less the main groups' f functions), and diffuse functions on N, chalcogens and halogens. They were ranked by their free energy in ωB97M-V, the main method, less 8 kJ/mol for each bound water, which is our estimate of its gain from outer waters. The lowest was given outer waters, as were any close second and any likely form with one or two more bound waters, which may last only among outer ones. The lowest of those was then taken, by that method and the potential's vibrations, or by DFT's own where those were in doubt. It's used in every method. The model with no outer waters uses the form from which that cluster was begun, which needn't be its own lowest. Except under its clusters, a species is described below as it is with no outer waters.", "outer_waters": "The learned potential searched about 250 arrangements of the outer waters on that form, and B3LYP-D4 relaxed the whole of the likeliest cluster in which the solute keeps its protons and ligands. Its vibrations are from one-sided differences of DFT's forces, less the potential's estimate of their anharmonic error. A solute X has the chemical potential of X(H₂O)₁₂, less that of (H₂O)₁₂ at a twelfth of the liquid's concentration. One minimum so stands for the liquid's many arrangements. Bound waters may come off as it relaxes, which leaves more than 12 outer ones, and those further ones are subtracted at water's own chemical potential. The solute's conformation isn't searched again among the waters, so it may keep an inner hydrogen bond that they would really open. A free ligand, or an ion with only water's ligands, usually has the mean of two or three independent searches. Any CCSD(T) value with outer waters is ωB97M-V's, plus what CCSD(T) changes in the reaction without them, in which each proton is for this counted as H₃O⁺ less H₂O. There is none if a species has another form among the waters.", "free_energies": "All methods share the terms for nuclear motion: a rigid rotor with B3LYP-D4's unscaled harmonic vibrations, from differences of its forces, with Grimme's free-rotor entropy for modes under about 100 cm⁻¹. Small imaginary wavenumbers, which waters' nearly free turns often give, count as real. The terms include the spin's multiplicity and the symmetry number, which for a complex and its clusters is that of its donors on the nearest ideal polyhedron, halved if it's chiral and its ligand isn't. A linear complex has the whole molecule's, if that is larger. Other forms, conformers and orbital degeneracy aren't counted. Solutes are at 1 mol/L, and water is the pure liquid.", "energies": "Final energies are single points by PySCF, in the def2-TZVPD basis with density fitting, in SMD's continuum of water at 25 °C, with SMD18's radii for Br and I and at least 2 Å for each metal. Elements past Kr have def2's scalar-relativistic core potentials, and there is no other relativity, no spin–orbit coupling and no counterpoise correction. The second continuum is C-PCM, with 1.2 times the van der Waals radii (1.32 Å for H, and at least 2.4 Å for metals) and no surface tensions. The values in a vacuum are on the same structures. There most ions with two or more negative charges don't bind their last electrons, which only the basis holds in. CCSD(T) is a composite estimate of its basis limit in a vacuum, with ωB97M-V's solvation energy added: Hartree–Fock in quadruple zeta, MP2's correlation extrapolated from triple and quadruple zeta (both by PySCF), and Psi4's DLPNO-CCSD(T) less its local MP2 in triple zeta, with its normal cut-offs, but for a tight one on pairs and looser ones on triples. The bases are jun-cc-pV(n+d)Z for H, B to F and Al to Cl, cc-pwCVnZ for the d block, and aug-cc-pwCVnZ less its highest diffuse shell for the heavier p block, with core potentials from Cu on. The d block's outer cores and the heavier p block's d shells are correlated, and other cores are frozen. On 14 small reactions of ours, the local approximation was 0.014 eV (0.6% of their mean size) from canonical CCSD(T) on average, and at most 0.04 eV (3%), and bound every complex a little too weakly.", "water": "With outer waters, a water molecule's chemical potential is the step from (H₂O)₁₂ to (H₂O)₁₃, by the means of about 16 searches of each. Without them, it's that of one molecule in the continuum, at 55.34 mol/L.", "properties": "Charges, spins and Wiberg's bond orders are of ωB97M-V's orbitals in SMD, in intrinsic atomic orbitals that are built on the free atoms' Hartree–Fock orbitals. The frontier levels are that calculation's too, where the lowest empty one is often a diffuse state, and the dipole is about the centre of mass.", "tests": "Of 464 species that were searched again with twice the starts, 13 came out over 14 kJ/mol lower with outer waters, which is 2.5 powers of ten in a constant, and 13 as much higher. The largest fall was 25 kJ/mol. Of 925 searches of outer waters on ions that had several, 1 ended over 25 kJ/mol above their middle one, or the lower of two. Such a stray is left out, but wouldn't be noticed in a complex with a ligand, which nearly always has only one. In 189 reactions with no outer waters, ωB97M-V/def2-QZVPPD was 2.9 kJ/mol from the main method on average (4.2% of their free energies' mean size). In 189 reactions with no outer waters, ωB97M-V by Psi4 was 0.9 kJ/mol from the main method on average (1.3% of their free energies' mean size).", "runs": "The runs below include those on rival forms, whose warnings needn't apply to the forms that are used."}, "results": [{"model": "with 12 outer waters", "equation": "[Bi(H₂O)₈]³⁺ + Cl⁻ ⇌ [BiCl(H₂O)₇]²⁺ + H₂O", "known_error": "Against 553 binding constants that were measured, or follow from measured constants, ωB97M-V's values with 12 outer waters were 2.5 powers of ten off on average (50% of their mean size), with a mean error of +1.8. The other methods' average misses were: PBE0-D3(BJ) 3.3, r²SCAN-D4 2.9, CCSD(T) 2.5 (on 131). Between like-charged cases that differ only in the ion or the ligand, the 2741 changes were off by 67% of their measured mean size, and 92% of the 1754 of a power of ten or more had the right sign. Within one oxidation state, the 2708 changes were off by 67% of their measured mean size, and 92% of the 1736 of a power of ten or more had the right sign. The check of ωB97M-V, whose marks were 2 powers of ten, 50% and 85%, was missed. For the 270 with a ligand that we class, like this one, as binding by one donor, the mean error was +0.3, with a standard deviation of 1.9. For the 51 with this case's charges, the mean error was +0.3, with a standard deviation of 2.1. For the 3 with this ion, the mean error was +3.4. For the 39 with this ligand, the mean error was −1.0, with a standard deviation of 2.0.", "scatter": "Independent searches of one solute's outer waters scatter by about 6 kJ/mol, which here is a standard deviation of about 1.4 in the value.", "log₁₀ K of binding": {"ωB97M-V": 0.7, "PBE0-D3(BJ)": 1.3, "r²SCAN-D4": 0.5, "CCSD(T)": 3.3}, "agreement": "The 4 methods agree in sign, and span 2.8. They share the structures and the model of the water, whose errors aren't in that spread."}, {"model": "with no outer waters", "equation": "[Bi(H₂O)₈]³⁺ + Cl⁻ ⇌ [BiCl(H₂O)₇]²⁺ + H₂O", "known_error": "Against 553 binding constants that were measured, or follow from measured constants, ωB97M-V's values with no outer waters were 9.3 powers of ten off on average (185% of their mean size), with a mean error of +9.3. The other methods' average misses were: PBE0-D3(BJ) 10.0, r²SCAN-D4 10.1, LC-ωPBE-D3(BJ) 10.4, CCSD(T) 9.1 (on 188). Between like-charged cases that differ only in the ion or the ligand, the 2741 changes were off by 121% of their measured mean size, and 93% of the 1754 of a power of ten or more had the right sign. Within one oxidation state, the 2708 changes were off by 120% of their measured mean size, and 93% of the 1736 of a power of ten or more had the right sign. The check of ωB97M-V, whose marks were 2 powers of ten, 50% and 85%, was missed. For the 270 with a ligand that we class, like this one, as binding by one donor, the mean error was +6.9, with a standard deviation of 5.1. For the 51 with this case's charges, the mean error was +10.5, with a standard deviation of 5.4. For the 3 with this ion, the mean error was +9.9. For the 39 with this ligand, the mean error was +8.3, with a standard deviation of 4.2.", "log₁₀ K of binding": {"ωB97M-V": 12.1, "PBE0-D3(BJ)": 13.0, "r²SCAN-D4": 12.7, "LC-ωPBE-D3(BJ)": 12.3, "CCSD(T)": 14.6}, "agreement": "The 5 methods agree in sign, and span 2.5, or 21% of ωB97M-V's value. They share the structures and the model of the water, whose errors aren't in that spread.", "in_another_continuum": {"ωB97M-V in C-PCM": 14.5}}], "free_energy's_parts_kJ_per_mol": {"ωB97M-V energy in a vacuum": -1195.7, "ωB97M-V SMD solvation": 1139.9, "B3LYP-D4 nuclear motion, with spin and symmetry": -13.0, "total with no outer waters": -68.8, "ωB97M-V change to the model with outer waters": 64.6, "total with 12 outer waters": -4.2}, "species": [{"species": "[Bi(H₂O)₈]³⁺", "spin": "singlet", "coordination_number": 8, "shape": "square antiprismatic", "bonds_to_the_centre": [{"donor": "H₂O", "B3LYP-D4_lengths_Å": [2.504, 2.509, 2.511, 2.514, 2.514, 2.516, 2.525, 2.53], "ωB97M-V_bond_orders": [0.24, 0.24, 0.23, 0.23, 0.23, 0.23, 0.23, 0.23]}], "ωB97M-V_charges_e": {"Bi": 1.86, "H₂O, on average": 0.14}, "most_positive_proton": {"on": "O", "ωB97M-V_charge_e": 0.435, "B3LYP-D4_bond_length_Å": 0.972}, "ωB97M-V_levels_eV": {"highest filled": -11.112, "lowest empty": 0.342}, "ωB97M-V_dipole_D": 4.78, "ωB97M-V_SMD_solvation_energy_kJ_per_mol": -1848.2, "CCSD_T1_diagnostic": 0.0111, "B3LYP-D4_zero_point_energy_kJ_per_mol": 506.8, "B3LYP-D4_symmetric_stretch_of_the_bonds_to_the_centre_cm⁻¹": 307, "symmetry_number": 8, "searched": {"relaxations by the learned potential": 264, "constitutions ranked by DFT": 14, "forms that DFT began to relax": 6}, "other_forms": [{"form": "[Bi(H₂O)₉]³⁺", "spin": "singlet", "shape": "tricapped trigonal prismatic", "donors": {"H₂O": 9}, "free_energy_above_it_with_no_outer_waters_kJ_per_mol": {"ωB97M-V": 1.1, "PBE0-D3(BJ)": 6.5, "r²SCAN-D4": 0.2, "LC-ωPBE-D3(BJ)": 7.2}}, {"form": "[Bi(H₂O)₇]³⁺", "spin": "singlet", "shape": "capped trigonal prismatic", "donors": {"H₂O": 7}, "free_energy_above_it_with_no_outer_waters_kJ_per_mol": {"ωB97M-V": 16.7, "PBE0-D3(BJ)": 12.4, "r²SCAN-D4": 18.5, "LC-ωPBE-D3(BJ)": 12.3}}], "forms_compared_with_outer_waters": {"about": "Each is from its own search, and as DFT left it. Their free energies are by ωB97M-V and the learned potential's vibrations, and are unsure by about 10 kJ/mol. ", "forms": [{"form": "[Bi(H₂O)₈]³⁺", "spin": "singlet", "shape": "square antiprismatic", "donors": {"H₂O": 8}, "free_energy_kJ_per_mol": 0}, {"form": "[Bi(H₂O)₈]³⁺", "spin": "singlet", "shape": "dodecahedral", "donors": {"H₂O": 8}, "free_energy_kJ_per_mol": 7}]}, "its_clusters_with_outer_waters": [{"hydrogen_bonds_given_to_the_outer_waters": 15, "hydrogen_bonds_taken_from_them": 6, "ωB97M-V_charge_on_them_e": 0.73, "B3LYP-D4_bonds_to_the_centre_Å": {"H₂O": [2.469, 2.471, 2.498, 2.564, 2.564, 2.583, 2.588, 2.599]}, "ωB97M-V_chemical_potential_less_that_with_no_outer_waters_kJ_per_mol": -25.7}, {"hydrogen_bonds_given_to_the_outer_waters": 16, "hydrogen_bonds_taken_from_them": 6, "ωB97M-V_charge_on_them_e": 0.73, "B3LYP-D4_bonds_to_the_centre_Å": {"H₂O": [2.464, 2.497, 2.508, 2.54, 2.566, 2.571, 2.582, 2.61]}, "ωB97M-V_chemical_potential_less_that_with_no_outer_waters_kJ_per_mol": -30.3}]}, {"species": "Cl⁻", "spin": "singlet", "ωB97M-V_most_negative_donor's_charge_e": -1.0, "ωB97M-V_levels_eV": {"highest filled": -8.9, "lowest empty": 2.17}, "ωB97M-V_dipole_D": 0.0, "ωB97M-V_SMD_solvation_energy_kJ_per_mol": -269.7, "CCSD_T1_diagnostic": 0.0066, "B3LYP-D4_zero_point_energy_kJ_per_mol": 0.0, "symmetry_number": 1, "its_clusters_with_outer_waters": [{"hydrogen_bonds_given_to_the_outer_waters": 0, "hydrogen_bonds_taken_from_them": 4, "ωB97M-V_charge_on_them_e": -0.25, "ωB97M-V_chemical_potential_less_that_with_no_outer_waters_kJ_per_mol": -32.2}, {"hydrogen_bonds_given_to_the_outer_waters": 0, "hydrogen_bonds_taken_from_them": 4, "ωB97M-V_charge_on_them_e": -0.27, "ωB97M-V_chemical_potential_less_that_with_no_outer_waters_kJ_per_mol": -30.5}, {"hydrogen_bonds_given_to_the_outer_waters": 0, "hydrogen_bonds_taken_from_them": 4, "ωB97M-V_charge_on_them_e": -0.26, "ωB97M-V_chemical_potential_less_that_with_no_outer_waters_kJ_per_mol": -31.9}]}, {"species": "[BiCl(H₂O)₇]²⁺", "spin": "singlet", "coordination_number": 8, "shape": "dodecahedral", "bonds_to_the_centre": [{"donor": "Cl", "B3LYP-D4_lengths_Å": [2.633], "ωB97M-V_bond_orders": [0.6]}, {"donor": "H₂O", "B3LYP-D4_lengths_Å": [2.503, 2.525, 2.538, 2.539, 2.551, 2.644, 2.683], "ωB97M-V_bond_orders": [0.24, 0.23, 0.22, 0.22, 0.21, 0.17, 0.15]}], "ωB97M-V_charges_e": {"Bi": 1.72, "Cl": -0.59, "H₂O, on average": 0.13}, "most_positive_proton": {"on": "O", "ωB97M-V_charge_e": 0.434, "B3LYP-D4_bond_length_Å": 0.972}, "ωB97M-V_levels_eV": {"highest filled": -10.379, "lowest empty": 0.404}, "ωB97M-V_dipole_D": 10.78, "ωB97M-V_SMD_solvation_energy_kJ_per_mol": -947.1, "CCSD_T1_diagnostic": 0.0113, "B3LYP-D4_zero_point_energy_kJ_per_mol": 441.7, "symmetry_number": 1, "searched": {"relaxations by the learned potential": 264, "constitutions ranked by DFT": 10, "forms that DFT began to relax": 12}, "other_forms": [{"form": "[BiCl(H₂O)₆]²⁺", "spin": "singlet", "shape": "pentagonal bipyramidal", "donors": {"Cl": 1, "H₂O": 6}, "free_energy_above_it_with_no_outer_waters_kJ_per_mol": {"ωB97M-V": 12.3, "PBE0-D3(BJ)": 9.2, "r²SCAN-D4": 14.0, "LC-ωPBE-D3(BJ)": 8.1}}, {"form": "[BiCl(H₂O)₅]²⁺", "spin": "singlet", "shape": "pentagonal pyramidal", "donors": {"Cl": 1, "H₂O": 5}, "free_energy_above_it_with_no_outer_waters_kJ_per_mol": {"ωB97M-V": 9.3, "PBE0-D3(BJ)": 8.9, "r²SCAN-D4": 15.6, "LC-ωPBE-D3(BJ)": 3.5}}], "B3LYP-D4_harmonic_wavenumbers_cm⁻¹": "75i 45i 19 37 60 64 71 75 84 87 93 99 105 113 117 123 131 142 144 156 173 183 201 209 226 233 241 291 346 374 406 410 418 421 443 454 466 520 527 542 545 546 1553 1556 1562 1566 1568 1569 1570 3732 3735 3736 3737 3738 3740 3750 3812 3815 3816 3817 3818 3820 3830", "B3LYP-D4_atoms_Å": "Bi 0.000 0.000 0.000; Cl 2.267 0.866 1.023; O -0.364 2.518 0.182; O -1.490 -2.105 -0.580; O 0.502 -1.871 1.640; O 0.544 0.951 -2.274; O -2.467 0.618 -0.856; O -1.357 0.379 2.069; O 1.451 -1.626 -1.304; H -2.918 1.217 -0.239; H -0.966 -0.055 2.846; H 0.450 3.035 0.055; H 1.704 -2.383 -0.749; H 0.077 -2.695 1.348; H -1.081 -2.660 -1.264; H 0.364 0.326 -2.997; H 1.446 -2.083 1.727; H -1.406 1.325 2.292; H 2.289 -1.245 -1.616; H -2.435 1.103 -1.696; H -0.983 2.839 -0.496; H 0.004 1.736 -2.467; H -2.277 -1.717 -0.999", "its_clusters_with_outer_waters": [{"hydrogen_bonds_given_to_the_outer_waters": 13, "hydrogen_bonds_taken_from_them": 7, "ωB97M-V_charge_on_them_e": 0.52, "B3LYP-D4_bonds_to_the_centre_Å": {"Cl": [2.774], "H₂O": [2.463, 2.497, 2.512, 2.539, 2.581, 2.689, 2.69]}, "ωB97M-V_chemical_potential_less_that_with_no_outer_waters_kJ_per_mol": -4.0}], "the_first_cluster's_B3LYP-D4_atoms_Å": "Bi 0.000 0.000 0.000; Cl 2.255 0.420 1.560; O 0.183 2.600 0.664; O -1.439 -1.586 -1.283; O 0.153 -2.083 1.305; O 0.637 1.173 -2.210; O -2.128 1.466 -0.744; O -1.579 0.081 1.951; O 1.715 -1.392 -1.251; H -2.577 1.829 0.041; H -1.028 -0.054 2.769; H 1.082 2.759 0.995; H 2.137 -2.062 -0.661; H -0.617 -2.687 1.125; H -0.955 -1.963 -2.058; H 0.214 0.734 -2.993; H 0.970 -2.598 1.110; H -1.930 1.008 2.025; H 2.434 -0.791 -1.582; H -2.783 0.892 -1.218; H 0.069 3.154 -0.140; H 0.269 2.088 -2.192; H -2.266 -1.144 -1.632; O -0.531 -0.064 -4.355; H -0.241 -0.983 -4.131; H -0.062 0.164 -5.172; O -3.620 -0.305 -2.046; H -3.711 -0.300 -3.029; H -4.410 -0.711 -1.612; O -3.748 -1.620 1.753; H -3.007 -0.977 1.866; H -4.157 -1.706 2.628; O -2.047 -3.502 0.608; H -1.945 -2.968 -0.210; H -2.726 -2.999 1.110; O -2.301 2.665 1.830; H -1.377 2.918 1.610; H -2.570 3.207 2.588; O 3.292 0.527 -2.301; H 3.823 1.010 -1.650; H 2.421 0.988 -2.322; O 2.523 -3.272 0.553; H 2.562 -4.203 0.284; H 3.300 -3.130 1.116; O 0.179 -0.050 3.996; H 0.955 0.050 3.405; H 0.295 -0.917 4.414; O -5.470 -1.438 -0.413; H -6.223 -0.877 -0.174; H -4.899 -1.460 0.393; O 0.226 -2.417 -3.259; H 0.938 -2.182 -2.616; H 0.388 -3.325 -3.554; O -3.290 -0.239 -4.743; H -2.311 -0.139 -4.670; H -3.593 0.560 -5.199; O -0.674 3.505 -1.762; H -0.991 4.256 -2.285; H -1.450 2.935 -1.553"}], "run_times": ["a search by a learned potential (OrbMol-v2, with a cheap continuum), with single points by B3LYP-D4 in C-PCM water in PySCF, 3 runs (3 to 28 atoms): 18 to 416 s each on 8 vCPUs (AMD EPYC, Intel Xeon).", "relaxation of the likeliest forms by B3LYP-D4 in C-PCM water, in PySCF, 4 runs (17 to 28 atoms): 115 to 1,132 s each on 8 vCPUs (AMD EPYC, Intel Xeon).", "a search by a learned potential (OrbMol-v2, with a cheap continuum), with single points and forces by B3LYP-D4 in C-PCM water in PySCF, 2 runs (23 to 28 atoms): 371 to 463 s each on 8 vCPUs (AMD EPYC).", "relaxation of the likeliest forms by B3LYP-D4 in C-PCM water, in PySCF (3 atoms): 17 s on 4 vCPUs (AMD EPYC).", "vibrations by B3LYP-D4 in C-PCM water, in PySCF (3 atoms): 5 s on 4 vCPUs (AMD EPYC).", "def2-TZVPD single points in PySCF, in four functionals in SMD water, and in ωB97M-V also in C-PCM and a vacuum, 13 runs (1 to 28 atoms): 9 to 861 s each on 4 vCPUs (AMD EPYC, Intel Xeon).", "vibrations by B3LYP-D4 in C-PCM water, in PySCF, 6 runs (17 to 28 atoms): 306 to 933 s each on 16 vCPUs (AMD EPYC, Intel Xeon).", "a search of outer waters by a learned potential (OrbMol-v2, with a cheap continuum), 8 runs (37 to 64 atoms): 419 to 1,553 s each on 32 vCPUs (AMD EPYC, Intel Xeon).", "relaxation with outer waters by B3LYP-D4 in C-PCM water, in PySCF, 8 runs (37 to 64 atoms): 310 to 1,197 s each on 16 vCPUs (AMD EPYC, Intel Xeon).", "def2-TZVPD single points in PySCF, in three functionals in SMD water, 5 runs (59 to 64 atoms): 803 to 1,068 s each on 32 vCPUs (AMD EPYC, Intel Xeon).", "vibrations with outer waters by B3LYP-D4 in C-PCM water, in PySCF, 12 runs (37 to 61 atoms): 642 to 2,463 s each on 32 vCPUs (AMD EPYC, Intel Xeon).", "single point by B3LYP-D4 in C-PCM water, in PySCF (1 atoms): 11 s on 4 vCPUs (AMD EPYC).", "def2-TZVPD single points in PySCF, in three functionals in SMD water, 3 runs (37 atoms): 535 to 639 s each on 8 vCPUs (AMD EPYC, Intel Xeon)."]}